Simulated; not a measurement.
{"fragment": "HCOO", "formula": "CHO2", "covered_by": "acac*, 2 in the cell, or 1.3 a nm²", "abbreviations": {"acac": "acetylacetonate, C5H7O2"}, "face": "Rh(111)", "about": "Part of a network of reactions for the thermal atomic layer deposition of Rh on itself. The slab was cut from the crystal at rev-vdW-DF2's lattice (a = 3.811 Å), and is 6.6 Å thick, with its lowest 50% of atoms held. In rev-vdW-DF2's tests of this slab with Cl, CO and an adatom, a finer k-mesh than the energies' moved an energy of adsorption by up to 0.01 eV (0.6%), a wider cell (where the site was the same) by 0.04 eV (2.1%), and more held layers by 0.06 eV (3.0%), where the percentages are of those energies' mean size. The clean slab has no moment in rev-vdW-DF2, but r²SCAN+rVV10 has a magnetic state that is 3 meV an atom lower, which isn't used.", "method": "Plane-wave PAW DFT in our DFT code. rev-vdW-DF2 made the structures and vibrations, from starts that learned potentials proposed, and r²SCAN+rVV10, optB88-vdW and RPBE are single points on those structures. optB88-vdW is close kin to rev-vdW-DF2, so their agreement shows little. RPBE has no dispersion, so it binds large fragments too weakly, to the slab and to each other. A star marks what is adsorbed. Energies are electronic, with no zero-point energy unless they say so. PET-MAD ran with D3 dispersion. The slab is Rh100, with its lowest 50 atoms held, in a cell of 1.57 nm² by 25 Å, with a dipole correction. Its k-mesh is 2×2 shifted for structures and 3×3 for energies, which are extrapolated from a Gaussian smearing of 0.2 eV. Each energy had a search for lower electronic states. rev-vdW-DF2's also tested for a magnet, and the other methods have spin only where it found one. In a bond or a structure the slab's atoms are marked (s) and the layer's (l), and z is from the slab's highest atom under the layer alone. Atoms count as bonded within 1.22 times the sum of their covalent radii plus 0.1 Å, and hollows of different stacking aren't told apart. Wavenumbers are with the slab held still, so by the reduced mass the stretch of a bond to one of its atoms is too low, by up to about half where that atom is much the lighter. The layer is held still too, so the stretch of a heavy atom's bond to one of its light atoms can be several times too low. The layer's copies are spectators, and whatever the equation names is added to them. Every structure has that same count, which stay whole on the slab but are arranged anew, and its energy is taken against the layer alone, as its own search arranged it, which needn't be the lowest way. What is added can squeeze the spectators into the rest of a small cell, which can cost more than on a wide face at this coverage. Only a metal atom that is added, bare or in a complex, may bond to spectators, and not if one of its ligands is their like. Any other bond to one counts as another species, and so as another step. Whether such a layer would form, or last at a process's temperature, isn't tested here.", "the_layer_alone_in_rev-vdW-DF2": {"copies_by_their_bonds": {"C to 1 Rh (×3); O to 1 Rh; O to 2 Rh": 2}}, "known_errors": ["Against 9 binding energies of H, O and small molecules on Ru, Rh and Ir, derived from measurements, the mean absolute error was 0.33 eV (29% of the mean size) in rev-vdW-DF2, 0.49 (43%) in r²SCAN+rVV10, 0.33 (29%) in optB88-vdW and 0.29 (25%) in RPBE. In rev-vdW-DF2, all of them were too strong. RPBE's error is mostly that of NH₃ and two alkanes, which it binds too weakly or not at all. In rev-vdW-DF2, 7 differences between them of over 0.2 eV (0.61 on average) were 25% off, and 100% had the right sign. So rev-vdW-DF2 missed our pass mark (0.2 eV and 25%, with differences under 50% off and 85% right in sign). Trends between faces are barely tested. No measured case had a halogen, a precursor or a large ligand, or was on Mo or a compound.", "That check is of clean faces. Among spectators only two values were checked, water's binding among O on Ru and CO's barrier to burning among O on Rh (with 0.44 of a layer, against the measured 0.5), and the mean absolute error was 0.18 eV (20% of the mean size) in rev-vdW-DF2, 0.33 (37%) in r²SCAN+rVV10, 0.18 (21%) in optB88-vdW and 0.27 (30%) in RPBE. These are too few for a pass.", "A lower arrangement may exist. A fragment that is no step's reactant has seldom had such a start.", "Of 161 random states and tops on covered faces, a search twice as long from another seed found one lower by over 0.1 eV for 29 (18%), by 1.12 eV at most, and only a higher one for 25. It found one for 1 of the 2 that had none.", "In 14 random cases with no spin in the narrower cells, VASP's r²SCAN+rVV10 gave the saddles' heights over their two ends within 0.008 eV of this program's on average (1.0% of their mean size), and 0.04 eV at worst."], "search": "The learned potential PET-MAD relaxed 69 starts, and then 32 changes to the lowest. Some were set aside, as it bonded to a spectator (1 start); a spectator broke up (1 start). Another learned potential relaxed the lowest again. DFT relaxed 3 of the proposed structures.", "reaction": "2 H2O(g) + CH4(g) → HCOO* + 3.5 H2(g)", "its_energy_eV": {"covered": {"rev-vdW-DF2": 0.99, "r²SCAN+rVV10": 1.02, "optB88-vdW": 0.83, "RPBE": 2.09, "range": "1.26 eV, 102% of their mean size (0.19 eV without RPBE)", "signs": "agree"}, "clean": {"rev-vdW-DF2": 1.13, "r²SCAN+rVV10": 1.17, "optB88-vdW": 0.98, "RPBE": 2.0}}, "rise_from_the_clean_face_eV": {"rev-vdW-DF2": -0.13, "r²SCAN+rVV10": -0.15, "optB88-vdW": -0.15, "RPBE": 0.09, "range": "0.24 eV, 185% of their mean size (0.02 eV without RPBE)", "signs": "differ, but only by RPBE's"}, "in_rev-vdW-DF2": {"bonded": "O to 1 Rh (×2)", "bonded_on_the_clean_face": "O to 1 Rh (×2)", "bonds_to_the_slab_Å": {"O1–Rh(s)": [2.11], "O4–Rh(s)": [2.09]}, "own_bonds_Å": {"O1–C2": 1.27, "C2–H3": 1.11, "C2–O4": 1.26}, "bader_charge_e": -0.54, "bader_charges_e": {"O1": -1.1, "C2": 1.59, "H3": 0.07, "O4": -1.09}, "work_function_eV": {"the_layer_alone": 4.63, "with_it": 4.55}, "wavenumbers_cm-1": "114 123 170 303 327 340 744 955 1293 1323 1493 2930", "to_the_nearest_spectators_Å": ["O1–H(l) 2.30", "C2–O(l) 2.77"], "structure_Å": "O1 0.00 0.00 1.96; C2 -1.15 0.00 2.51; H3 -1.15 0.06 3.61; O4 -2.28 -0.08 1.95; Rh(s) 0.27 0.00 -0.13; Rh(s) -2.45 -0.01 -0.13; H(l) 1.94 -1.16 2.36; O(l) -1.29 2.70 1.86"}, "notes": ["Some of the clean face's values are from a cell of another width."], "run_times": ["a search for a fragment's layers with the learned potential PET-MAD (226 atoms): 5,466 s on 16 vCPUs (AMD EPYC).", "anneals by molecular dynamics, and relaxations with a learned potential, and not DFT (128 atoms): 128 s on one shared H100.", "relaxations with a learned potential, and not DFT, 2 runs (128 to 132 atoms): 2 s each on one shared H100.", "rev-vdW-DF2 relaxation of a slab in our DFT code, 7 runs (128 to 132 atoms): 183 to 883 s each on 16 vCPUs (AMD EPYC, Intel Xeon).", "rev-vdW-DF2 single point on a slab in our DFT code, with a search for lower electronic states, 4 runs (128 to 132 atoms): 55 to 2,432 s each on 16 vCPUs (AMD EPYC, Intel Xeon).", "a search for a fragment's poses with the learned potential PET-MAD (104 atoms): 677 s on 16 vCPUs (AMD EPYC).", "a search for a fragment's poses among spectators with the learned potential PET-MAD (132 atoms): 720 s on 16 vCPUs (Intel Xeon).", "r²SCAN+rVV10 single point on a slab in our DFT code, with a search for lower electronic states, 2 runs (128 to 132 atoms): 434 to 1,477 s each on 16 vCPUs (AMD EPYC, Intel Xeon).", "optB88-vdW single point on a slab in our DFT code, with a search for lower electronic states, 2 runs (128 to 132 atoms): 114 to 221 s each on 16 vCPUs (AMD EPYC, Intel Xeon).", "RPBE single point on a slab in our DFT code, with a search for lower electronic states, 2 runs (128 to 132 atoms): 96 to 124 s each on 16 vCPUs (AMD EPYC).", "rev-vdW-DF2 force constants of an adsorbate by finite differences in our DFT code (132 atoms): 1,271 s on 16 vCPUs (AMD EPYC)."]}